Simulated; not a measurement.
{"step": "SiHF* → SiH* + F*", "covered_by": "Si*, 24 in the cell, or 17.6 a nm²", "face": "C54-TiSi₂(111)", "about": "Part of a network of reactions for the thermal atomic layer deposition of TiSi2 on itself. The slab was cut from the crystal at rev-vdW-DF2's lattice (a = 4.805, b = 8.267, c = 8.541 Å), and is 6.9 Å thick, with its lowest 42% of atoms held and Si outermost. In rev-vdW-DF2 it had the lowest surface energy of 26 endings of 9 low-index faces that aren't polar, each in its smallest cell, at chemical potentials midway between those of the film's equilibria with its two neighbouring solids. In rev-vdW-DF2's tests of this slab with Cl, CO and an adatom, a finer k-mesh than the energies' moved an energy of adsorption by up to 0.01 eV (1.1%), a wider cell (where the site was the same) by 0.006 eV (0.5%), and more held layers by 0.04 eV (3.5%), where the percentages are of those energies' mean size. The film is taken to be this form of the crystal, though it may grow in another, or be amorphous.", "method": "Plane-wave PAW DFT in our DFT code. rev-vdW-DF2 made the structures and vibrations, from starts that learned potentials proposed, and r²SCAN+rVV10, optB88-vdW and RPBE are single points on those structures. optB88-vdW is close kin to rev-vdW-DF2, so their agreement shows little. RPBE has no dispersion, so it binds large fragments too weakly, to the slab and to each other. A star marks what is adsorbed. Energies are electronic, with no zero-point energy unless they say so. PET-MAD ran with D3 dispersion. The slab is Ti24Si48, with its lowest 30 atoms held, in a cell of 1.36 nm² by 25 Å, with a dipole correction. Its k-mesh is 2×2 shifted for structures and 3×3 for energies, which are extrapolated from a Gaussian smearing of 0.2 eV. Each energy had a search for lower electronic states. rev-vdW-DF2's also tested for a magnet, and the other methods have spin only where it found one. In a bond or a structure the slab's atoms are marked (s) and the layer's (l), and z is from the slab's highest atom under the layer alone. Atoms count as bonded within 1.22 times the sum of their covalent radii plus 0.1 Å, and hollows of different stacking aren't told apart. Wavenumbers are with the slab held still, so by the reduced mass the stretch of a bond to one of its atoms is too low, by up to about half where that atom is much the lighter. The layer is held still too, so the stretch of a heavy atom's bond to one of its light atoms can be several times too low. The layer serves as the surface. Its atoms stay near their places in the lowest arrangement found in which all touch the slab, and none of the slab's moves by over about 1.8 Å. Each energy is taken against that layer alone. Whatever the equation names is added to the whole layer. Whether such a layer would form, or last at a process's temperature, isn't tested here. Each reactant and product is at its lowest found, in a cell of its own with the whole layer.", "the_layer_alone_in_rev-vdW-DF2": {"copies_by_their_bonds": {"Si to 1 Si": 9, "Si to 2 Si and 1 Ti": 6, "Si to 4 Si and 2 Ti": 3, "Si to 3 Si and 2 Ti": 2, "Si to 2 Si": 1, "Si to 2 Si and 2 Ti": 1, "Si to 3 Si and 1 Ti": 1, "Si to 1 Si and 1 Ti": 1}, "contacts_of_bonding_length_between_copies": {"Si–Si": 41}, "it_rebuilds_the_face": "It moves atoms of the slab by up to about 1.1 Å."}, "search": "The learned potential PET-MAD began 18 scans and 40 guesses with the bonds half made, and refined the lowest. DFT tried 3 of its lowest paths, and a lower one may exist. Moves between sites are taken to be faster than the step.", "known_errors": ["Against 15 barriers of small molecules on Ru, Rh, Ir and NiAl, derived from measurements (three are those of functionals that match molecular beams, one of them RPBE), the mean absolute error was 0.41 eV (46% of the mean size) in rev-vdW-DF2, 0.50 (55%) in r²SCAN+rVV10, 0.35 (39%) in optB88-vdW and 0.16 (18%) in RPBE. On average rev-vdW-DF2 put the 7 from the gas 0.56 eV (77%) too low, the 5 splittings on the surface 0.29 eV (31%) too low and the 3 recombinations 0.28 eV (22%) too high. In rev-vdW-DF2, 29 differences between them of over 0.2 eV (0.87 on average) were 58% off, and 86% had the right sign. So rev-vdW-DF2 missed our pass mark (0.2 eV and 25%, with differences under 50% off and 85% right in sign). RPBE met it. Trends between faces are barely tested. No measured case had a halogen, a precursor or a large ligand, or was on Mo or a silicide.", "That check is of clean faces. Among spectators only two values were checked, water's binding among O on Ru and CO's barrier to burning among O on Rh (with 0.44 of a layer, against the measured 0.5), and the mean absolute error was 0.18 eV (20% of the mean size) in rev-vdW-DF2, 0.33 (37%) in r²SCAN+rVV10, 0.18 (21%) in optB88-vdW and 0.27 (30%) in RPBE. These are too few for a pass.", "A lower arrangement may exist. A fragment that is no step's reactant has seldom had such a start.", "Of 161 random states and tops on covered faces, a search twice as long from another seed found one lower by over 0.1 eV for 29 (18%), by 1.12 eV at most, and only a higher one for 25. It found one for 1 of the 2 that had none.", "In 14 random cases with no spin in the narrower cells, VASP's r²SCAN+rVV10 gave the saddles' heights over their two ends within 0.008 eV of this program's on average (1.0% of their mean size), and 0.04 eV at worst."], "outcome": "The top is a saddle that was converged on DFT's forces, with a negative curvature along its mode. DFT relaxations from its two sides gave the structures before and after it. Those could stop at 0.05 eV/Å, so either may be a shelf and no true minimum.", "top_above_the_reactants_eV": {"covered": {"rev-vdW-DF2": 1.26, "r²SCAN+rVV10": 1.23, "optB88-vdW": 1.05, "RPBE": 1.47, "range": "0.42 eV, 34% of their mean size (0.21 eV without RPBE)"}, "clean": {"rev-vdW-DF2": 0.77, "r²SCAN+rVV10": 0.93, "optB88-vdW": 0.8, "RPBE": 1.01}}, "top_above_the_products_eV": {"covered": {"rev-vdW-DF2": 1.1, "r²SCAN+rVV10": 1.15, "optB88-vdW": 0.96, "RPBE": 1.09, "range": "0.19 eV, 18% of their mean size (0.19 eV without RPBE)"}, "clean": {"rev-vdW-DF2": 0.49, "r²SCAN+rVV10": 0.53, "optB88-vdW": 0.46, "RPBE": 0.72}}, "reaction_energy_eV": {"covered": {"rev-vdW-DF2": 0.16, "r²SCAN+rVV10": 0.08, "optB88-vdW": 0.09, "RPBE": 0.38, "range": "0.30 eV, 169% of their mean size (0.08 eV without RPBE)", "signs": "agree"}, "clean": {"rev-vdW-DF2": 0.28, "r²SCAN+rVV10": 0.4, "optB88-vdW": 0.34, "RPBE": 0.29}}, "rise_of_the_top_from_the_clean_face_eV": {"r²SCAN+rVV10": -0.18, "optB88-vdW": -0.35, "RPBE": -0.16, "signs": "too near zero to tell"}, "rates": {"about": "By transition-state theory, at kT/h over the highest in free energy of the top and the two sides, with no tunnelling, diffusion or count of equivalent paths. Where two fragments meet, a constant is per site, and is to be multiplied by both coverages. The adsorbate's atoms vibrate harmonically on a rigid slab, with imaginary modes and those under 50 cm⁻¹ raised to that, which understates the entropy of what is loosely bound. They leave out the layer's own vibrations and the entropy of its arrangements.", "°C": [200, 300, 400], "forward": {"rev-vdW-DF2_zero_point_change_to_the_top_eV": -0.04, "rev-vdW-DF2_prefactor_over_the_top_at_300_°C_per_s": "3.5e+12", "log10_rate_constant_per_s": {"rev-vdW-DF2": [-0.5, 1.8, 3.5], "r²SCAN+rVV10": [-0.2, 2.1, 3.7], "optB88-vdW": [1.7, 3.7, 5.0], "RPBE": [-2.7, 0.0, 1.9], "range": [4.4, 3.7, 3.1], "range_without_RPBE": [2.2, 1.9, 1.5]}}, "backward": {"rev-vdW-DF2_zero_point_change_to_the_top_eV": -0.02, "rev-vdW-DF2_prefactor_over_the_top_at_300_°C_per_s": "8.3e+12", "log10_rate_constant_per_s": {"rev-vdW-DF2": [1.4, 3.5, 4.9], "r²SCAN+rVV10": [0.9, 3.0, 4.5], "optB88-vdW": [2.8, 4.6, 5.9], "RPBE": [1.5, 3.5, 4.9], "range": [1.9, 1.6, 1.4], "range_without_RPBE": [1.9, 1.6, 1.4]}}}, "in_rev-vdW-DF2": {"apart": {"SiHF*": "Si to 2 Si", "F*": "F to 1 Si", "SiH*": "Si to 3 Si"}, "along_the_path": {"before": {"eV_against_the_top_on_the_structures_mesh": -1.01, "parting_F1–Si2_Å": 1.62, "bonded": "Si to 2 Si"}, "top": {"eV_against_the_top_on_the_structures_mesh": 0.0, "parting_F1–Si2_Å": 1.91, "bonded": "F to 1 Si; Si to 3 Si"}, "after": {"eV_against_the_top_on_the_structures_mesh": -0.88, "parting_F1–Si2_Å": 3.04, "bonded": "F to 1 Si; Si to 3 Si"}}, "at_the_top": {"bonds_to_the_slab_Å": {"F1–Si(l)": [2.09], "Si2–Si(l)": [2.37, 2.46, 2.51]}, "own_bonds_Å": {"F1–Si2": 1.91, "Si2–H3": 1.5}, "bader_charge_e": -0.29, "bader_charges_e": {"F1": -0.86, "Si2": 1.19, "H3": -0.62}, "work_function_eV": {"the_layer_alone": 4.53, "with_it": 4.55}, "wavenumbers_cm-1": "193i 88 156 240 291 389 551 740 2079", "structure_Å": "F1 0.00 0.00 3.66; Si2 -1.45 1.04 2.99; H3 -2.16 1.04 4.31; Si(l) -0.63 -1.04 1.96; Si(l) -3.38 1.30 1.41; Si(l) -0.18 2.91 2.24"}}, "doubts": ["Some of these results are doubtful; see the notes after them."], "notes_on_the_results": {"doubts": ["SiHF* moves distant atoms of the slab or the layer by up to 0.72 Å, so its energy may include a change of the face itself.", "F* moves an atom of the slab or the layer by 1.16 Å, so it doesn't simply lie on the face as that was cut.", "SiH* moves distant atoms of the slab or the layer by up to 0.52 Å, so its energy may include a change of the face itself.", "In rev-vdW-DF2 1 of 3 starts of SiH* didn't stay as they were. The lowest of those moved an atom of the surface by 1.8 Å, 0.25 eV above the given state.", "The top moves distant atoms of the slab or the layer by up to 0.62 Å, so its energy may include a change of the face itself.", "The clean face's top moves an atom of the slab by 1.26 Å, so it doesn't simply lie on the face as that was cut."]}, "run_times": ["a search for a fragment's layers with the learned potential PET-MAD (102 atoms): 2,171 s on 16 vCPUs (AMD EPYC).", "anneals by molecular dynamics, and relaxations with a learned potential, and not DFT (96 atoms): 147 s on one shared H100.", "relaxations with a learned potential, and not DFT (96 atoms): 1 s on one shared H100.", "rev-vdW-DF2 relaxation of a slab in our DFT code, 5 runs (96 atoms): 87 to 172 s each on 16 vCPUs (AMD EPYC, Intel Xeon).", "rev-vdW-DF2 single point on a slab in our DFT code, with a search for lower electronic states, 4 runs (96 to 99 atoms): 23 to 788 s each on 16 vCPUs (AMD EPYC, Intel Xeon).", "a search for a fragment's poses with the learned potential PET-MAD (99 atoms): 510 s on 16 vCPUs (Intel Xeon).", "a search for a step's saddles with the learned potential PET-MAD (99 atoms): 877 s on 16 vCPUs (Intel Xeon).", "rev-vdW-DF2 search for a saddle and its ends in our DFT code, with the learned potential PET-MAD choosing the steps (99 atoms): 1,046 s on 16 vCPUs (AMD EPYC).", "r²SCAN+rVV10 single point on a slab in our DFT code, with a search for lower electronic states, 2 runs (96 to 99 atoms): 120 to 234 s each on 16 vCPUs (AMD EPYC, Intel Xeon).", "optB88-vdW single point on a slab in our DFT code, with a search for lower electronic states, 2 runs (96 to 99 atoms): 51 to 63 s each on 16 vCPUs (AMD EPYC, Intel Xeon).", "RPBE single point on a slab in our DFT code, with a search for lower electronic states, 2 runs (96 to 99 atoms): 34 to 35 s each on 16 vCPUs (AMD EPYC).", "rev-vdW-DF2 force constants of an adsorbate by finite differences in our DFT code (99 atoms): 253 s on 16 vCPUs (AMD EPYC)."]}